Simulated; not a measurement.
{"formula": "KClO3", "space_group": "P2_1/m", "property": "electric field gradients and quadrupole couplings", "method": {"name": "r²SCAN", "program": "dft", "known_error": "In our tests on 74 crystals, 83 quadrupole couplings of various elements lay typically 10% from the measured ones, and within 25% four times in five, though small ones can be far off."}, "notes": ["The gradients are for atoms at rest. Vzz is the tensor's principal value of largest size. A coupling is the size of eQVzz/h, for the isotope's tabulated quadrupole moment Q (Stone, IAEA, INDC(NDS)-0833, 2021). A site's number counts its element's sites in the structure's order.", "The remaining notes are on the crystal's structure and ground state.", "The gap in r²SCAN is typically 20 to 30% too narrow, by our tests."], "values": {"sites": {"K": {"Vzz_1e21_V_per_m2": -1.0, "asymmetry": 0.58, "isotope": "39K", "quadrupole_coupling_size_MHz": 1.45, "highest_NQR_line_MHz": 0.765}, "Cl": {"Vzz_1e21_V_per_m2": -28.1, "asymmetry": 0.01, "Vzz_axis": "at 68° to its shortest bond (to O)", "isotope": "35Cl", "quadrupole_coupling_size_MHz": 55.5, "highest_NQR_line_MHz": 27.7}, "O1": {"Vzz_1e21_V_per_m2": 18.7, "asymmetry": 0.1, "isotope": "17O", "quadrupole_coupling_size_MHz": 11.6, "highest_NQR_line_MHz": 3.46}, "O2": {"Vzz_1e21_V_per_m2": 18.6, "asymmetry": 0.08, "isotope": "17O", "quadrupole_coupling_size_MHz": 11.5, "highest_NQR_line_MHz": 3.45}}}, "structure": {"cell": {"a": 4.657, "b": 5.57, "c": 6.904, "beta": 107.95}, "sites": [["K", "2e", 0.1481, 0.25, 0.2896], ["Cl", "2e", 0.4469, 0.25, 0.8259], ["O", "2e", 0.7829, 0.25, 0.8808], ["O", "4f", 0.3385, 0.0351, 0.6949]], "relaxed_in": "r²SCAN", "starting_structure": "a measured one from the Crystallography Open Database"}, "ground_state": {"method": "r²SCAN", "program": "dft", "energy_above_hull_meV_per_atom": 105, "magnetic_order": "none"}, "notes_on_the_results": {"notes": ["By Löwdin's projections, Cl's p orbital along the axis of Vzz holds 1.49 electrons, and the two across it 0.97 each on average. These counts move charge from anions to cations, so they compare only between sites with like neighbours, and to about 0.03 electron. In our tests such counts followed large changes of a gradient, but not always those of about 10%."]}, "run_times": {"this_property": ["r²SCAN single point with electric field gradients (10 atoms, 216 k-points): 9 s on 4 vCPUs (AMD EPYC).", "r²SCAN single point (10 atoms, 216 k-points): 12 s on 4 vCPUs (AMD EPYC).", "Together these used 84 vCPU-seconds."]}}